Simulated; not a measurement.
{"formula": "NaRh6Si4", "space_group": "P-6m2", "property": "optical response and colour of a metal", "method": {"name": "r²SCAN", "program": "dft", "known_error": "In our tests on 21 metals, its reflectance near 633 nm missed the measured one by 4 percentage points in the median, but by 19 to 28 in copper, TiN and AuAl₂, and in an earlier test by 38 in VN."}, "notes": ["The spectrum is that of independent particles, without local fields or spin–orbit coupling. The free electrons' damping isn't calculated, but taken as 0.1 eV. The transitions between bands are smeared by 0.1 eV, and their lifetimes, which would smooth peaks and dips, are left out.", "A reflectance is a flat surface's at normal incidence, and the colour is that of its mirror reflection in daylight. They and ε are means over polarisations. The film is free-standing and has that mean ε, and the sunlight is AM1.5G. The sphere is far smaller than the wavelength, and a value for a range is a mean over photon energy.", "The lowest plasmon is taken as the first energy at which ε₁ rises through zero with an ε₂ under 2, or under 5 if that zero is sharp. The strongest peak of energy loss can lie far higher. Over 8 eV ε₁ often grazes zero, so the plasmon can be many eV wide, and another zero could have counted. Its energy hasn't been tested against measurement."], "structure": {"cell": {"a": 6.995, "c": 3.681}, "sites": [["Na", "1a", 0, 0, 0], ["Rh", "3j", 0.5337, 0.4663, 0], ["Rh", "3k", 0.197, 0.803, 0.5], ["Si", "1c", "1/3", "2/3", 0], ["Si", "3k", 0.8002, 0.1998, 0.5]], "relaxed_in": "r²SCAN", "starting_structure": "a calculated one, made by putting other elements into a structure from the Materials Project or the Crystallography Open Database and relaxing it with the learned potential PET-OMat"}, "values": {"unscreened_plasma_energy_of_free_electrons_eV": 2.91, "least_unscreened_plasma_energy_over_polarisations_eV": 2.66, "polarisation_of_plasmon_and_onset": "along c", "lowest_plasmon_eV": 19.04, "interband_onset_eV": null, "reflectance_percent": {"450 nm": 51, "550 nm": 51, "633 nm": 51, "650 nm": 52}, "permittivity_at_633_nm": {"ε1": 3.5, "ε2": 19}, "interband_ε2": {"0.5 eV": 43, "0.75 eV": 36, "1 eV": 34, "1.25 eV": 27, "1.5 eV": 24, "2 eV": 18, "3 eV": 12, "5 eV": 8.1}, "colour_CIELAB": {"L*": 77, "a*": -2, "b*": 1, "C*": 2}, "sunlight_absorbed_by_an_opaque_piece_percent": 46, "daylight_through_a_10_nm_film_percent": 23, "width_of_hyperbolic_range_eV": 0.0, "absorption_of_a_small_sphere_in_water_um2_per_um3": {"400 to 700 nm": 15, "700 to 1350 nm": 4.7}, "mean_interband_ε2_from_800_to_2500_nm": 32}, "ground_state": {"method": "r²SCAN", "program": "dft", "energy_above_hull_meV_per_atom": 0, "magnetic_order": "none"}, "notes_on_the_results": {"notes": ["The free electrons' plasma energy is 2.91 eV (2.7 across c and 3.4 along c). The plasmon is given for light polarised along c, where the crystal conducts best. That polarisation's ε₁ first rises through zero at 0.70 eV, but with an ε₂ of 18 that is too damped to count as a plasmon. The lowest zero that is sharp, or has little loss, is the plasmon at 19.04 eV.", "For light polarised along c, the ε₂ of the transitions between bands is already over 1 at 0.3 eV, the lowest energy that is looked at, so no onset is given. A clear window, in which it stays under 1 just above the plasmon, is looked for only where the plasmon lies under 5 eV.", "At 633 nm, depending on the polarisation, it reflects 51% across c and 49% along c, a contrast of 2 points.", "The absorption of a small sphere of it in water has no strong, clear peak between 0.5 and 5 eV, but rises to 57 μm² per μm³ by 5 eV. The sphere's plasmon needs ε₁ near −3.5 and a small ε₂.", "From 4.88 eV to 6.37 eV, ε₁ is negative for one polarisation and positive for another, and that is the widest of several such stretches. But to count as hyperbolic it has to be larger in size than ε₂ in both, and no such range is 0.05 eV wide. Within that stretch it comes nearest at 5.76 eV, where ε is 0.79 + 6.4i across c and −2.3 + 7.1i along c."]}, "run_times": {"this_property": ["r²SCAN single point with independent-particle optics (11 atoms, 588 k-points, 144 bands, k·p interpolation between the k-points): 2.9 min on 4 vCPUs (Intel Xeon)."]}}